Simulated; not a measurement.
{"formula": "SnWO4", "space_group": "P2/c", "property": "effective masses", "method": {"name": "r²SCAN without spin–orbit coupling or phonons, as the bare bands' conductivity masses, averaged over each edge's carriers at 300 K", "program": "The DFT code and BoltzTraP2 26.3.1", "known_error": "In our tests against HSE06 with spin–orbit coupling, r²SCAN's mean masses were 8% off for the electrons of 12 semiconductors and 13% off for the holes of nine, which were mostly too light."}, "notes": ["A carrier's mass is the harmonic mean over directions.", "The distance to the next band is the least at one k-point, among the states within 0.1 eV of the edge.", "Spin–orbit coupling on its heavy atoms can change the masses markedly.", "Coordinates of k are in the reciprocal axes of the conventional cell.", "The remaining notes are on the crystal's structure and ground state.", "The gap in r²SCAN is typically 20 to 30% too narrow, by our tests."], "caution": "The crystal's structure or ground state is in some doubt; see the notes after the results.", "values": {"electron_mass_mₑ": 2.5, "electron_masses_by_direction_mₑ": {"at 14° from [10−1]": 1.4, "at 14° from [101]": 3.0, "along b": 8.7}, "electron_mass_within_layers_mₑ": 1.9, "electron_density_of_states_mass_mₑ": 4.8, "effective_density_of_conduction_states_at_300_K_per_cm3": 2.6e+20, "conduction_bottom_at": "near k = (0.49, 0.5, 0.24)", "distance_to_the_next_conduction_band_eV": 0.06, "hole_mass_mₑ": 0.8, "hole_masses_by_direction_mₑ": {"at 18° from [101]": 0.51, "along b": 0.66, "at 18° from [10−1]": 3.7}, "hole_mass_within_layers_mₑ": 0.89, "hole_density_of_states_mass_mₑ": 1.1, "effective_density_of_valence_states_at_300_K_per_cm3": 2.9e+19, "valence_top_at": "zone-boundary point k = (0.5, 0.5, 0)", "distance_to_the_next_valence_band_eV": 1.34}, "structure": {"cell": {"a": 4.994, "b": 7.529, "c": 5.012, "beta": 84.58}, "sites": [["Sn", "2e", 0, 0.2174, 0.25], ["W", "2f", 0.5, 0.6405, 0.25], ["O", "4g", 0.2674, 0.2129, 0.6279], ["O", "4g", 0.2877, 0.4169, 0.0812]], "relaxed_in": "r²SCAN", "starting_structure": "a calculated one from the Open Quantum Materials Database"}, "ground_state": {"method": "r²SCAN", "program": "dft", "energy_above_hull_meV_per_atom": 47, "magnetic_order": "none"}, "notes_on_the_results": {"notes": ["The remaining notes are on the crystal's structure and ground state.", "The crystal's relaxation moved far from the starting structure.", "Another structure of this formula, a measured one (COD 9007595) in space group Pnna, lies 45 meV per atom below the crystal."]}, "run_times": {"this_property": ["r²SCAN single point with band energies, 5 runs (12 atoms, 63 k-points): from 6 s (bands at 92 k-points) to 10 s (bands at 255 k-points) on 16 vCPUs (AMD EPYC), summing to 44 s.", "r²SCAN single point with band energies (12 atoms, 63 k-points, bands at 1 k-point): 7 s on 4 vCPUs (AMD EPYC).", "BoltzTraP2, band interpolation and Boltzmann transport (12 atoms, 5 bands, 593 irreducible k-points): 7 s on 4 vCPUs (AMD EPYC).", "Together these used 13 vCPU-minutes."]}}